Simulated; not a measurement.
{"formula": "BaAgAuGeS4", "space_group": "C2", "property": "lattice thermal conductivity", "of": {"temperature_K": 300}, "method": {"name": "the phonons' Boltzmann equation with three-phonon, four-phonon and isotope scattering, and wave-like tunnelling between branches, on forces from r²SCAN+rVV10", "program": "The DFT code, phono3py 4.13 and FourPhonon 1.3, with our own scripts for the force constants", "known_error": "In our test of r²SCAN near 300 K on 7 crystals with such strongly damped phonons, it was typically a factor of 1.4 from the measured value, and mostly too low."}, "notes": ["Ag and Au are ordered here on sites with like surroundings, over which a real sample may mix them at random. The conductivity is the ordered model's. Scattering by disorder is left out, so the disordered alloy's may be several times lower, above all where it mixes unlike masses.", "The conductivity is a mean over directions, for the perfect lattice as it is at 0 K, whether or not that survives to this temperature.", "The force constants were fitted to the forces in 178 randomly displaced supercells, with Born charges found by perturbation theory with r²SCAN.", "The strongest bonds set the cubic forces' share, which says little of a loosely held atom.", "The carriers' medians are weighted by the heat that each mode carries, and that of the free path needn't be the product of the other two. These medians follow whichever modes still carry the heat, so more scattering can raise them.", "The carriers' speed along a direction is only its part that way, and the figures that name no direction are of the mean.", "Branches are counted from the lowest at each wavevector.", "The phonons' mesh has 1,386 wavevectors, and a listed mode's share of the heat is that of all its equivalent wavevectors together. The modes nearest Γ also stand for the longer waves that the mesh misses, so their shares, and those of the lowest frequencies, depend on the mesh. The four-phonon rates are sampled at random, so the lifetime and share of a mode that is scattered mostly that way can be far off.", "Tunnelling between branches is in the conductivity, and is left out of the shares of the heat and of the medians.", "An element's sites are numbered in the order in which the structure lists them.", "Wavevectors q are in the reciprocal axes of the conventional cell.", "The values leave out spin–orbit coupling.", "The remaining notes are on the crystal's structure and ground state.", "r²SCAN+rVV10 puts Cu's and Ag's filled d levels too high, so such a compound's gap is typically 0.6 to 1.1 eV too narrow, and can close."], "caution": "Some of these results are doubtful; see the notes after them.", "values": {"conductivity_W_per_m_K": 0.94, "conductivity_by_axis_W_per_m_K": {"a": 0.98, "b": 0.91, "c": 1.3}, "principal_conductivities_W_per_m_K": [0.58, 0.91, 1.3], "isotopically_pure_conductivity_W_per_m_K": 0.95, "conductivity_in_100_nm_grains_W_per_m_K": 0.7, "conductivity_by_axis_within_one_100_nm_grain_W_per_m_K": {"a": 0.78, "b": 0.6, "c": 1.0}, "frequency_below_which_heat_is_carried_in_100_nm_grains_cm-1": {"50%": 32, "90%": 83}, "percent_of_heat_by_the_lowest_three_branches_in_100_nm_grains": 61, "lattice_thermal_diffusivity_mm2_per_s": 0.59, "isochoric_heat_capacity_MJ_per_m3_K": 1.59, "heat_carriers": {"median_free_path_nm": 21, "median_speed_km_per_s": 1.5, "median_lifetime_ps": 13, "percent_of_heat_capacity_that_carries_half_the_heat": 0.6}, "heat_carriers_along_the_best_direction": {"median_speed_km_per_s": 1.3, "median_lifetime_ps": 10, "percent_of_heat_capacity_that_carries_half_the_heat": 0.49}, "heat_carriers_along_the_worst_direction": {"median_speed_km_per_s": 0.93, "median_lifetime_ps": 10, "percent_of_heat_capacity_that_carries_half_the_heat": 0.48}, "frequency_below_which_heat_is_carried_cm-1": {"50%": 25, "90%": 74}, "percent_of_heat_by_frequency_cm-1": {"0 to 20": 35, "20 to 40": 35, "40 to 60": 11, "60 to 80": 11, "80 to 100": 2, "100 to 120": 3, "over 120": 3}, "percent_of_heat_by_branch": {"1": 20, "2": 34, "3": 17, "4": 4, "5": 5, "6": 6, "7 to 24": 14}, "modes_that_carry_the_most_heat": [{"branch": 2, "at": "q = (0, 1/9, 0)", "equivalent_wavevectors": 2, "frequency_cm-1": 8, "speed_km_per_s": 1.7, "lifetime_ps": 350, "percent_of_heat": 5.7}, {"branch": 3, "at": "q = (0, 1/9, 0)", "equivalent_wavevectors": 2, "frequency_cm-1": 14, "speed_km_per_s": 2.9, "lifetime_ps": 56, "percent_of_heat": 2.7}, {"branch": 2, "at": "q = (1/7, 1/9, −1/11)", "equivalent_wavevectors": 4, "frequency_cm-1": 14, "speed_km_per_s": 1.9, "lifetime_ps": 62, "percent_of_heat": 2.5}, {"branch": 2, "at": "q = (1/7, 0, −1/11)", "equivalent_wavevectors": 2, "frequency_cm-1": 10, "speed_km_per_s": 1.8, "lifetime_ps": 120, "percent_of_heat": 2.4}, {"branch": 3, "at": "q = (1/7, 0, −1/11)", "equivalent_wavevectors": 2, "frequency_cm-1": 23, "speed_km_per_s": 4.1, "lifetime_ps": 20, "percent_of_heat": 2.3}, {"branch": 3, "at": "q = (1/7, 1/9, −1/11)", "equivalent_wavevectors": 4, "frequency_cm-1": 26, "speed_km_per_s": 3.7, "lifetime_ps": 15, "percent_of_heat": 2.2}, {"branch": 1, "at": "q = (0, 0, 1/11)", "equivalent_wavevectors": 2, "frequency_cm-1": 9, "speed_km_per_s": 1.8, "lifetime_ps": 84, "percent_of_heat": 2.0}, {"branch": 3, "at": "q = (0, 1/9, 1/11)", "equivalent_wavevectors": 4, "frequency_cm-1": 25, "speed_km_per_s": 3.3, "lifetime_ps": 14, "percent_of_heat": 1.8}], "heat_capacity_weighted_anharmonic_linewidth_percent_of_frequency": 4.5, "that_linewidth_without_four_phonon_scattering_percent": 2.7, "cubic_forces_at_classical_thermal_displacements_percent_of_harmonic": 21, "four_phonon_percent_of_heat_carrying_phonons_scattering": 23, "tunnelling_percent_of_conductivity": 11}, "structure": {"cell": {"a": 9.522, "b": 8.074, "c": 6.59, "beta": 130.75}, "sites": [["Ag", "2a", 0, 0, 0], ["Ba", "2b", 0, 0.3073, 0.5], ["Au", "2a", 0, 0.6407, 0], ["Ge", "2b", 0, 0.8124, 0.5], ["S", "4c", 0.1765, 0.6514, 0.8682], ["S", "4c", 0.1816, 0.9718, 0.486]], "relaxed_in": "r²SCAN+rVV10", "starting_structure": "a calculated one from the Open Quantum Materials Database"}, "ground_state": {"method": "r²SCAN+rVV10", "program": "dft", "energy_above_hull_meV_per_atom": 10, "magnetic_order": "none"}, "notes_on_the_results": {"notes": ["The direction of the lowest principal value lies 6° from the normal to b and c.", "The conductivity would be 35% higher without four-phonon scattering, and unchanged in the relaxation-time approximation.", "Our own correction for the longest sound waves, which phono3py's mesh samples poorly, gives 12% of the conductivity.", "The grains' walls are taken to scatter every phonon. The conductivity in grains includes 0.10 W/(m K) of tunnelling, which was calculated again with the walls' scattering added to the modes' widths. The values by axis within one grain include tunnelling.", "Tunnelling isn't calculated again for the mean values without four-phonon scattering and with one isotope of each element, but is held at 0.10 W/(m K).", "By the fitted force constants, the lowest optical mode at Γ is 44 cm⁻¹, with 53% of its kinetic energy on Ba, 18% on Ag, 16% on S (12% on S2) and 11% on Au; and the lowest mode of the waves that double the cell, at q = (1, 0, 1/2), is 30 cm⁻¹, with 48% of its kinetic energy on Au, 21% on S (13% on S1) and 20% on Ag. Under 40 cm⁻¹ the fit can be off by tens of cm⁻¹, and can hide a weak instability. A mode can be low because its atoms are heavy, so these shares needn't show which atom is held most loosely.", "At 300 K its phonons are strongly damped. Heat then also shifts their frequencies, which is left out, and can change the value by a third or more.", "A separate calculation of its harmonic spectrum, by frozen waves, found no imaginary mode at its own wavevectors."]}, "run_times": {"this_property": ["Drawing of randomly displaced supercells: 2 s on 4 vCPUs (Intel Xeon).", "r²SCAN+rVV10 single point, 146 runs: from 7 s (40 atoms, 9 k-points) to 17 s (40 atoms, 12 k-points) on 16 vCPUs (AMD EPYC), summing to 24 min.", "r²SCAN+rVV10 single point, 36 runs (24 atoms): from 17 s to 24 s (both of those: 12 k-points) on 4 vCPUs (AMD EPYC), summing to 13 min.", "r²SCAN DFPT permittivity and Born charges with their ground state (8 atoms, 5×5×5 k-mesh, further k-points of its own for the field's response): 31 s on 16 vCPUs (AMD EPYC).", "phono3py and FourPhonon, phonon Boltzmann transport with three-phonon scattering and randomly sampled four-phonon processes, after a fit of force constants to given forces (8 atoms, 1,386 three-phonon q-points): 4.9 min on 16 vCPUs (AMD EPYC).", "Together these used 8.8 vCPU-hours."]}}